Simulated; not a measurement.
{"formula": "SrAg2F8", "space_group": "I422", "property": "vacancy", "of": {"defect": "Sr vacancy", "charge": 0}, "method": {"name": "r²SCAN supercell, relaxed in a fixed cell", "program": "dft", "known_error": "In 25 pure metals the vacancy's energy was 0.3 eV from the measured one on average and up to 1.1 eV off, and five vacancies other than O's in compounds with a gap were 0.2 to 1.1 eV too low; no alloy or metallic compound was checked, and of magnetic compounds only two oxides, whose O vacancies were 0.3 and 0.9 eV too high."}, "notes": ["Only the neutral defect was calculated, though in a crystal with a gap a charged one may cost less.", "The remaining notes are on the crystal's structure and ground state.", "In our tests on oxides and fluorides of Cu or Ag that is beyond divalent, the gap in r²SCAN was typically 45 to 65% narrower than HSE06's, which may itself be too wide."], "values": {"formation_energy_with_its_atom_put_in_its_element_eV": null, "element_as": null, "change_of_net_moment_muB": null}, "structure": {"cell": {"a": 5.582, "c": 11.26}, "sites": [["Ag", "4d", 0, 0.5, 0.25], ["Sr", "2a", 0, 0, 0], ["F", "16k", 0.1703, 0.3194, 0.8684]], "relaxed_in": "r²SCAN", "starting_structure": "a calculated one, made by putting other elements into a structure from the Materials Project or the Crystallography Open Database and relaxing it with the learned potential PET-OMat"}, "ground_state": {"method": "r²SCAN", "program": "dft", "energy_above_hull_meV_per_atom": 0, "magnetic_order": "none"}, "notes_on_the_results": {"notes": ["Its energy isn't settled. Of the 33 atoms over 5.2 Å away, it moves 3 by more than the 0.5 Å that is allowed. The largest such move is F's 1.29 Å, so the supercell may be too small for it, or the crystal unstable. In a supercell of 66 atoms that repeats every 10.5 Å, the calculation gave 14.63 eV for the vacancy, against fcc Sr (space group Fm-3m, ferromagnetic in r²SCAN, unlike the real metal; the moments lower that metal by about 8 meV per Sr atom). The cell's net moment changed by 2.00 μB. A lone vacancy's energy in this crystal may be very different, so nothing here counts as a value. A learned potential (PET-OMat) gave DFT its first guess. Three further starting structures for DFT had a new bond between two of the vacancy's anions. Those gave no clearly lower form."]}, "run_times": {"this_property": ["The learned potential PET-OMat, relaxations of a supercell with a vacancy (65 atoms, 1 defect position): 1.8 min on 16 vCPUs (AMD EPYC).", "r²SCAN relaxation in a fixed cell, 13 runs (8 k-points): from 46 s (65 atoms, 10 steps) to 5.2 min (65 atoms, spin-polarised, 16 steps) on 16 vCPUs (AMD EPYC), summing to 26 min.", "r²SCAN single point, 30 runs: from 35 s (65 atoms, 8 k-points, spin-polarised) to 2.4 min (65 atoms, 3×3×3 k-mesh, spin-polarised) on 16 vCPUs, summing to 28 min.", "r²SCAN single point, 2 runs (11 atoms): 11 s (48 k-points) and 22 s (162 k-points) on 4 vCPUs (Intel Xeon).", "Together these used 15 vCPU-hours.", "Its runs, timed or not, include those on the perfect crystal, but not any shared ones behind its element's energy."]}}